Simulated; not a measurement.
{"formula": "Zn2InAs2", "space_group": "P-3m1", "property": "relaxed structure and formation energy", "method": {"name": "r²SCAN", "program": "dft", "known_error": "On compounds other than oxides and halides in our tests, it missed measured formation enthalpies by 0.06 eV per atom and volumes by 1.6% on average. Its competing phases and elements may have used any of our builds. Put on one zero, their energies agreed within 0.13 meV per atom in nine of ten, but about one magnetic run in fifty ended in another state."}, "notes": ["A learned potential took the relaxation's first steps, and DFT finished it. No distortion of lower symmetry was looked for, except any that an order of spins or orbitals brings, so the crystal may be unstable against one.", "The hull is built from a list of measured and predicted phases of these elements, in the same method. Most of those were relaxed by a learned potential and then loosely by DFT, which in a few left the potential's cell as it was.", "The states at the Fermi level are averaged over about 0.1 eV.", "Our list of phases has no other structure of this formula, so none was compared."], "values": {"formation_energy_eV_per_atom": -0.176, "energy_above_hull_meV_per_atom": 90, "cohesive_energy_eV_per_atom": 2.39, "band_gap_eV": 0.0, "states_at_fermi_level_per_eV_per_atom": 0.23, "unenhanced_sommerfeld_coefficient_mJ_per_K2_per_mol_of_atoms": 0.55, "density_g_per_cm3": 6.33, "volume_Å3_per_atom": 20.75, "magnetic_order": "none", "dimensions_of_bonding": 3, "is_polar": false, "nearest_neighbours_Å": {"Zn–As": 2.54, "In–As": 2.97}, "neighbours": {"Zn": "4 As (3 at 2.54 and 1 at 2.60 Å) and 3 Zn at 2.93 Å [ZnAs₄ tetrahedron]", "In": "6 As at 2.97 Å [InAs₆ octahedron]", "As": "4 Zn (3 at 2.54 and 1 at 2.60 Å) and 3 In at 2.97 Å"}, "shortest_distances_of_other_pairs_Å": {"Zn–In": 3.58}, "lowest_mixture_of_other_formulas": [{"formula": "Zn3As2", "space_group": "I4_1/acd", "share_of_atoms": 0.5, "formation_energy_eV_per_atom": -0.221, "structure_is_from": "the Materials Project"}, {"formula": "InAs", "space_group": "F-43m", "share_of_atoms": 0.4, "formation_energy_eV_per_atom": -0.39, "structure_is_from": "the Materials Project"}, {"formula": "Zn", "share_of_atoms": 0.1}], "energy_above_that_mixture_meV_per_atom": 90}, "structure": {"cell": {"a": 4.114, "c": 7.078}, "sites": [["Zn", "2d", "1/3", "2/3", 0.3792], ["In", "1a", 0, 0, 0], ["As", "2d", "1/3", "2/3", 0.7472]], "relaxed_in": "r²SCAN", "before_relaxation": {"source": "a calculated one from the Alexandria database", "space_group": "P-3m1", "cell": {"a": 4.153, "c": 7.224}, "sites": [["Zn", "2d", "1/3", "2/3", 0.3789], ["In", "1a", 0, 0, 0], ["As", "2d", "1/3", "2/3", 0.7453]]}}, "notes_on_the_results": {"notes": ["Through its 4 As, Zn shares edges with 3 Zn and 3 In, and corners with 6 Zn (Zn–As–Zn 108°) and 6 In. Through its 6 As, In shares edges with 6 Zn and 6 In, and corners with 12 Zn.", "The formation energy is relative to hcp Zn, tetragonal In and black As (not its usual form).", "No lower state came from starting with parallel spins."]}, "run_times": {"relaxation_and_ground_state": ["The learned potential PET-MAD, first guess at the structure, which DFT may not use (5 atoms): 14 s on 4 vCPUs (AMD EPYC).", "r²SCAN single point, 5 runs (5 atoms): from 6 s (375 k-points, light settings) to 13 s (1,029 k-points) on 4 vCPUs, summing to 44 s.", "r²SCAN relaxation (5 atoms, 450 k-points, 5 steps): 15 s on 4 vCPUs (Intel Xeon).", "r²SCAN single point with band energies (5 atoms, 450 k-points, bands at 258 k-points): 14 s on 4 vCPUs (AMD EPYC).", "Together these used 5.8 vCPU-minutes."]}}